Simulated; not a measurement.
{"formula": "CaEu2I6", "space_group": "P-31m", "property": "refractive index and optical absorption", "method": {"name": "r²SCAN+rVV10 by independent particles, moved to HSE06's gap, without excitons, local fields, phonons or spin–orbit coupling", "program": "dft", "known_error": "We have no test on magnets, and in our tests on 54 other crystals with direct gaps over 1.2 eV, it missed the refractive index measured below the gap by 3% on average."}, "notes": ["Spin–orbit coupling, which is left out, narrows the band gap by an estimated 0.26 eV, and may move the onsets by as much.", "The onsets share the error of HSE06's gap. In our tests on three rock-salt chalcogenides of divalent europium, HSE06's gap was 1 to 1.5 eV narrower than the measured one, and we have no test on its other compounds.", "The remaining notes are on the crystal's structure and ground state.", "r²SCAN can make the volume of a compound of divalent Eu 5% too small.", "r²SCAN puts europium's filled 4f states too high, so the real gap may be much wider than r²SCAN's.", "With spin–orbit coupling a gap in r²SCAN+rVV10 is usually too narrow, so it needn't be nearer the real one than the gap without.", "r²SCAN+rVV10 can choose the wrong magnetic order, or give one to a crystal that really has none."], "caution": "Some of these results are doubtful; see the notes after them.", "structure": {"cell": {"a": 7.933, "c": 7.059}, "sites": [["Ca", "1a", 0, 0, 0], ["Eu", "2d", "1/3", "2/3", 0.5], ["I", "6k", 0.3327, 0, 0.2398]], "relaxed_in": "r²SCAN+rVV10", "starting_structure": "a calculated one from the Alexandria database"}, "values": {"refractive_index_at_long_wavelengths": 1.87, "electronic_permittivity": 3.49, "refractive_index_at_589_nm": 1.92, "refractive_index_at_589_nm_by_polarisation": {"across c": 1.93, "along c": 1.9}, "birefringence_at_long_wavelengths": 0.022, "birefringence_at_589_nm": 0.03, "abbe_number": 22, "onset_of_direct_absorption_at_1_per_μm_eV": 3.37, "onset_above_band_gap_eV": 0.11, "onset_of_direct_absorption_at_10_per_μm_eV": 3.72, "direct_absorption_at_589_nm_per_μm": 0, "efficiency_of_an_ideal_solar_cell_0.5_μm_thick_by_direct_absorption_percent": 1.8}, "ground_state": {"method": "r²SCAN+rVV10", "program": "dft", "energy_above_hull_meV_per_atom": 45, "magnetic_order": "ferromagnetic", "kind_of_order_is_decided_in_this_method": false}, "notes_on_the_results": {"notes": ["Every transition is moved up by 2.09 eV, which makes the least direct gap 3.35 eV, as in HSE06. The band gap in HSE06 is 3.25 eV, and without phonons nothing is absorbed between the two.", "The transition across r²SCAN+rVV10's least direct gap, at M, is weak: its Kane energy 2|p|²/m is 0.18 eV, as a mean over polarisations (0.24 across c and 0.06 along c). That is summed over the 14 transitions within about 0.03 eV of the lowest. No transition at that point up to 3.0 eV higher has a mean Kane energy of 1 eV.", "Some polarisation reaches 1 per μm at 3.36 eV, and at 3.45 eV all of them do, a spread of 0.09 eV. By axis, it is first reached at 3.36 eV across c and 3.45 eV along c.", "Up to 10 eV, the mean ε₂, smoothed by 0.1 eV, has 5 peaks, of which the lowest in energy and the most prominent are 1.2 at 3.9 eV, 0.39 at 5.1 eV, 5.4 at 8.0 eV and 5.8 at 8.9 eV.", "The shift exceeds the gap that it corrects, so the strength of the absorption near the edge is uncertain. Where that absorption is strong, the index is uncertain too, even at long wavelengths. In a magnet one shift for all transitions is crude, and those within an ion's own shell, which colour many such crystals, are missing. If p, d or f levels of I form a band edge, spin–orbit coupling mixes them, which can brighten a weak or forbidden transition, though not one that parity forbids, and can shrink the spread between polarisations. r²SCAN+rVV10 misplaces the f levels of Eu, so the transitions from or to them are unreliable.", "The remaining notes are on the crystal's structure and ground state.", "Another structure of this formula, one built by analogy in space group P2_1/c, lies 31 meV per atom below the crystal.", "The magnetic order is undecided, since the lowest states are too close to rank with confidence.", "The gap depends on the order: in r²SCAN+rVV10 and on the same k-points, another state, with opposed spins and no net moment, has a gap that is 0.11 eV wider."]}, "run_times": {"this_property": ["HSE06 single point with band energies, 2 runs (9 atoms, 3×3×3 k-mesh, spin-polarised): 73 s (bands at 1 k-point) and 81 s (bands at 4 k-points) on 16 vCPUs (Intel Xeon).", "r²SCAN+rVV10 single point with independent-particle optics (9 atoms, 150 k-points, 173 bands, k·p interpolation between the k-points, spin-polarised): 36 s on 16 vCPUs (AMD EPYC).", "r²SCAN+rVV10 single point with independent-particle optics (9 atoms, 150 k-points, 1 k-point for the optics, 46 empty bands, spin-polarised): 41 s on 16 vCPUs (AMD EPYC).", "Together these used 62 vCPU-minutes."]}}